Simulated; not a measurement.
{"formula": "Hf6CrSb2", "space_group": "P-62m", "property": "magnetocrystalline anisotropy and orbital moments", "method": {"name": "r²SCAN with spin–orbit coupling, in the projected form, by second variation, summed by tetrahedra", "program": "dft", "known_error": "On 20 ferromagnetic metals in our tests, given their measured structures and orders, it had the measured easy direction for 16 and the anisotropy constant within a factor of two for 10, but another order can reverse its sign. r²SCAN has no unique form for spins that can tilt. On 60 random magnets with small cells, in the DFT code but with smearing, older PAW data and coarser k-meshes, the spin–orbit part in its multicollinear form, which we trust less, differed from the projected form's by a median of 21%, and had the other sign for 6. In the projected form, second variation came within 10% of self-consistent runs for 56 of the 58 of those that had both."}, "notes": ["The anisotropy is for 0 K, and includes the dipolar energy. We haven't tested the orbital moments against measurements.", "An element's sites are numbered as they come in the structure.", "The remaining notes are on the crystal's structure and ground state.", "r²SCAN puts the magnetic metals Cr, Fe and Co too low in energy beside many of their compounds, so one that has been made can seem unstable, most of all where that element is among its competing phases.", "r²SCAN can give a metal moments that are too large, or that the real one lacks, and can choose the wrong order."], "caution": "Some of these results are doubtful; see the notes after them.", "values": {"anisotropy_constant_MJ_per_m3": -0.0075, "anisotropy_energy_meV_per_magnetic_atom": -0.0089, "easy_plane_at_right_angles_to": "c", "direction_is_clear_of_the_k_point_error": false, "spin_magnetisation_T": 0.15, "orbital_moments_μB": {"spins along c": {"Hf1": -0.003, "Cr": -0.083}, "spins along a": {"Hf1": 0.002, "Cr": -0.105}}}, "structure": {"cell": {"a": 7.677, "c": 3.71}, "sites": [["Hf", "3f", 0.3953, 0, 0], ["Hf", "3g", 0.757, 0, 0.5], ["Cr", "1a", 0, 0, 0], ["Sb", "2d", "1/3", "2/3", 0.5]], "relaxed_in": "r²SCAN", "starting_structure": "a calculated one from the Open Quantum Materials Database"}, "ground_state": {"method": "r²SCAN", "program": "dft", "energy_above_hull_meV_per_atom": 24, "magnetic_order": "ferromagnetic"}, "notes_on_the_results": {"notes": ["Spin–orbit coupling is added to the collinear state by second variation. In r²SCAN the spin moments within atomic spheres are Cr 2.35 μB.", "The spins come out lying in the plane at right angles to c. Along c they cost 0.009 meV per magnetic atom more, so K = −0.008 MJ/m³, to within about 0.056 from the k-points and how they are summed. K is too near its error, so which direction is easier isn't settled.", "In meV per magnetic atom, the energy along a less that along c is made of +0.0078 from spin–orbit coupling in second variation with smearing, −0.0331 from removing the smearing and +0.0163 from the dipolar fields between the atoms (without a sample's shape). Half the change in each element's spin–orbit energy is Hf −0.1063, Cr +0.0915, Sb −0.0918. That splits what two elements cause together equally between them, and would add up to the first part if second order were exact. Here the shares add up to −0.1066, which is far from it, so they are at best a rough guide to which element causes the anisotropy.", "Orbital moments are means over a site's atoms, projected on orthogonalised (Löwdin) atomic orbitals, in second variation, and positive where parallel to the atom's spin.", "The anisotropy field 2|K|/M would be 0.123 T, but no field, magnetic hardness or energy product is given as a value, since K's sign isn't settled.", "The elements' parts add up to far more than the first part, as second order isn't enough, so second variation may be far off a self-consistent result.", "The dipolar part is summed over the spin density of the run without spin–orbit coupling. It leaves out each atom's field on itself, taking an atom to be all the points that lie nearest to it. With touching spheres as the atoms, it would be +0.013 meV per magnetic atom, in place of +0.016.", "In its projected form, r²SCAN sees the spin density only along the direction that is being tested, so a tilt of the spins away from that direction has no exchange field.", "By the DFT code's own check, second variation's spin–orbit part may be off even in sign, through terms of higher order in the coupling or too coarse a k-mesh.", "The finest k-mesh has 6,750 points. The directions' energies are summed on it by tetrahedra, which have no smearing but converge more slowly with the k-mesh. The density, the spin and orbital moments and the elements' shares have a Gaussian smearing of 0.1 eV. The PAW data and the cutoff, of 528 eV, are the defaults of the DFT code."]}, "run_times": {"this_property": ["r²SCAN single point (9 atoms, 250 k-points, spin-polarised): 37 s on 4 vCPUs (Intel Xeon).", "NumPy and SciPy, dipolar sum over the spin density: 4 s on 4 vCPUs (Intel Xeon).", "r²SCAN single point with force-theorem magnetic anisotropy, continued from the converged state, 2 runs (9 atoms, 250 k-points, spin-polarised): 5.3 min (2,000-point k-mesh for the non-self-consistent bands) and 11 min (6,750-point k-mesh for the non-self-consistent bands) on 4 vCPUs (Intel Xeon).", "Together these used 67 vCPU-minutes."]}}